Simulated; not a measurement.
{"formula": "Zr2Pd3Al", "space_group": "P6_3/mmc", "property": "optical response and colour of a metal", "method": {"name": "r²SCAN", "program": "dft", "known_error": "In our tests on 21 metals, its reflectance near 633 nm missed the measured one by 4 percentage points in the median, but by 19 to 28 in copper, TiN and AuAl₂, and in an earlier test by 38 in VN."}, "notes": ["The spectrum is that of independent particles, without local fields or spin–orbit coupling. The free electrons' damping isn't calculated, but taken as 0.1 eV. The transitions between bands are smeared by 0.1 eV, and their lifetimes, which would smooth peaks and dips, are left out.", "A reflectance is a flat surface's at normal incidence, and the colour is that of its mirror reflection in daylight. They and ε are means over polarisations. The film is free-standing and has that mean ε, and the sunlight is AM1.5G. The sphere is far smaller than the wavelength, and a value for a range is a mean over photon energy.", "These are the figures of the magnetic order that is given, and can change much with that order. The plasma energy and colour can be far off if the moments are false.", "The lowest plasmon is taken as the first energy at which ε₁ rises through zero with an ε₂ under 2, or under 5 if that zero is sharp. The strongest peak of energy loss can lie far higher. Over 8 eV ε₁ often grazes zero, so the plasmon can be many eV wide, and another zero could have counted. Its energy hasn't been tested against measurement.", "The remaining notes are on the crystal's structure and ground state.", "r²SCAN can give a metal moments that are too large, or that the real one lacks, and can choose the wrong order."], "values": {"unscreened_plasma_energy_of_free_electrons_eV": 3.29, "least_unscreened_plasma_energy_over_polarisations_eV": 2.79, "polarisation_of_plasmon_and_onset": "along c", "lowest_plasmon_eV": 14.66, "interband_onset_eV": null, "reflectance_percent": {"450 nm": 58, "550 nm": 56, "633 nm": 57, "650 nm": 59}, "permittivity_at_633_nm": {"ε1": -3.7, "ε2": 20}, "interband_ε2": {"0.5 eV": 96, "0.75 eV": 66, "1 eV": 47, "1.25 eV": 36, "1.5 eV": 29, "2 eV": 19, "3 eV": 12, "5 eV": 7.1}, "plasmonic_quality_−ε1/ε2_at_633_nm": 0.19, "colour_CIELAB": {"L*": 80, "a*": 0, "b*": -1, "C*": 1}, "sunlight_absorbed_by_an_opaque_piece_percent": 37, "daylight_through_a_10_nm_film_percent": 22, "width_of_hyperbolic_range_eV": 0.0, "absorption_of_a_small_sphere_in_water_um2_per_um3": {"400 to 700 nm": 16, "700 to 1350 nm": 4.4}, "mean_interband_ε2_from_800_to_2500_nm": 52}, "structure": {"cell": {"a": 5.4, "c": 8.114}, "sites": [["Zr", "4f", "1/3", "2/3", 0.0587], ["Pd", "6h", 0.8308, 0.6616, 0.25], ["Al", "2a", 0, 0, 0]], "relaxed_in": "r²SCAN", "starting_structure": "a calculated one from the Open Quantum Materials Database"}, "ground_state": {"method": "r²SCAN", "program": "dft", "energy_above_hull_meV_per_atom": 79, "magnetic_order": "ferromagnetic"}, "notes_on_the_results": {"notes": ["The free electrons' plasma energy is 3.29 eV (2.8 across c and 4.1 along c). The plasmon is given for light polarised along c, where the crystal conducts best. That polarisation's ε₁ first rises through zero at 3.18 eV, but with an ε₂ of 11 that is too damped to count as a plasmon. The lowest zero that is sharp, or has little loss, is the plasmon at 14.66 eV.", "For light polarised along c, the ε₂ of the transitions between bands is already over 1 at 0.3 eV, the lowest energy that is looked at, so no onset is given. A clear window, in which it stays under 1 just above the plasmon, is looked for only where the plasmon lies under 5 eV.", "At 633 nm, depending on the polarisation, it reflects 56% across c and 59% along c, a contrast of 3 points.", "The absorption of a small sphere of it in water has no strong, clear peak between 0.5 and 5 eV, but rises to 74 μm² per μm³ by 5 eV. The sphere's plasmon needs ε₁ near −3.5 and a small ε₂.", "From 6.68 eV to 7.63 eV, ε₁ is negative for one polarisation and positive for another, and that is the widest of several such stretches. But to count as hyperbolic it has to be larger in size than ε₂ in both, and no such range is 0.05 eV wide. Within that stretch it comes nearest at 6.96 eV, where ε is 0.37 + 4.1i across c and −0.92 + 4.6i along c."]}, "run_times": {"this_property": ["r²SCAN single point with independent-particle optics (12 atoms, 486 k-points, 197 bands, k·p interpolation between the k-points, spin-polarised): 2.5 min on 16 vCPUs (Intel Xeon)."]}}